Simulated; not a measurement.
{"formula": "V3IrPt2", "space_group": "P4/mmm", "property": "magnetocrystalline anisotropy and orbital moments", "method": {"name": "r²SCAN with spin–orbit coupling, in the projected form, by second variation, summed by tetrahedra", "program": "dft", "known_error": "On 20 ferromagnetic metals in our tests, given their measured structures and orders, it had the measured easy direction for 16 and the anisotropy constant within a factor of two for 10, but another order can reverse its sign. r²SCAN has no unique form for spins that can tilt. On 60 random magnets with small cells, in the DFT code but with smearing, older PAW data and coarser k-meshes, the spin–orbit part in its multicollinear form, which we trust less, differed from the projected form's by a median of 21%, and had the other sign for 6. In the projected form, second variation came within 10% of self-consistent runs for 56 of the 58 of those that had both."}, "notes": ["In the calculated order, spins are opposed in all of the V1–V1 pairs at 2.72 Å and in all of the V2–V2 pairs at 2.72 Å. An element's sites are numbered as they come in the structure. The real crystal's pattern can be another.", "With so heavy an element, second variation can be a third off a self-consistent result.", "The anisotropy is for 0 K, and includes the dipolar energy. We haven't tested the orbital moments against measurements.", "The remaining notes are on the crystal's structure and ground state.", "r²SCAN can give a metal moments that are too large, or that the real one lacks, and can choose the wrong order."], "structure": {"cell": {"a": 2.718, "c": 11.405}, "sites": [["V", "1a", 0, 0, 0], ["V", "2g", 0, 0, 0.34], ["Ir", "1d", 0.5, 0.5, 0.5], ["Pt", "2h", 0.5, 0.5, 0.1678]], "relaxed_in": "r²SCAN", "starting_structure": "a calculated one from the Alexandria database"}, "values": {"anisotropy_constant_MJ_per_m3": 1.56, "anisotropy_energy_meV_per_magnetic_atom": 0.27, "easy_axis": "c", "direction_is_clear_of_the_k_point_error": true, "orbital_moments_μB": {"spins along c": {"V1": 0.0, "V2": 0.005}, "spins along a": {"V1": 0.01, "V2": 0.003}}}, "ground_state": {"method": "r²SCAN", "program": "dft", "energy_above_hull_meV_per_atom": 41, "magnetic_order": "antiferromagnetic", "kind_of_order_is_decided_in_this_method": false}, "notes_on_the_results": {"notes": ["Spin–orbit coupling is added to the collinear state by second variation. In r²SCAN the spin moments within atomic spheres are V1 ±1.03, V2 ±0.79 μB.", "The easy axis is c. Spins at right angles to it, along a, cost 0.274 meV per magnetic atom more, so K = 1.56 MJ/m³, to within about 0.12 from the k-points and how they are summed.", "In meV per magnetic atom, the energy along a less that along c is made of +0.226 from spin–orbit coupling in second variation with smearing, +0.043 from removing the smearing and +0.006 from the dipolar fields between the atoms (without a sample's shape). Half the change in each element's spin–orbit energy is V +0.049, Ir +0.085, Pt +0.008. That splits what two elements cause together equally between them, and would add up to the first part if second order were exact. Here the shares add up to +0.141, which is far from it, so they are at best a rough guide to which element causes the anisotropy.", "Orbital moments are means over a site's atoms, projected on orthogonalised (Löwdin) atomic orbitals, in second variation, and positive where parallel to the atom's spin.", "The dipolar part is summed over the spin density of the run without spin–orbit coupling. It leaves out each atom's field on itself, taking an atom to be all the points that lie nearest to it.", "In its projected form, r²SCAN sees the spin density only along the direction that is being tested, so a tilt of the spins away from that direction has no exchange field.", "The finest k-mesh has 7,776 points. The directions' energies are summed on it by tetrahedra, which have no smearing but converge more slowly with the k-mesh. The density, the spin and orbital moments and the elements' shares have a Gaussian smearing of 0.1 eV. The PAW data and the cutoff, of 627 eV, are the defaults of the DFT code.", "The remaining notes are on the crystal's structure and ground state.", "Another structure of this formula, one from Alexandria in space group Imma, lies 9 meV per atom below the crystal."]}, "run_times": {"this_property": ["r²SCAN single point (12 atoms, 288 k-points, spin-polarised): 44 s on 8 vCPUs (Intel Xeon).", "NumPy and SciPy, dipolar sum over the spin density: 9 s on 8 vCPUs (Intel Xeon).", "r²SCAN single point with force-theorem magnetic anisotropy, continued from the converged state, 2 runs (12 atoms, 288 k-points, spin-polarised): 4.7 min (2,304-point k-mesh for the non-self-consistent bands) and 10 min (7,776-point k-mesh for the non-self-consistent bands) on 8 vCPUs (Intel Xeon).", "Together these used 2.1 vCPU-hours."]}}